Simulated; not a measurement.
{"material": "VPd₃ on β-Ga₂O₃(100)", "family": "contacts to zinc oxide and gallium oxide", "design": {"semiconductor": "beta-Ga2O3", "face": "(100)", "contact": "VPd3"}, "name": "VPd₃ on β-Ga₂O₃(100)", "semiconductor": "beta-Ga2O3", "semiconductor_face": "(100)", "contact": "VPd3", "contact_structure": "relaxed from COD 2311010", "contact_space_group": "I4/mmm", "spin": "none, so any magnetic order is left out", "terminating_element": null, "segregated_element": null, "method": "Periodic cells of alternating semiconductor and contact, each with two interfaces and its own orientation of the contact, which takes the strain. The learned potential PET-MAD chose each cell's endings and arrangement. The DFT code then relaxed all but the semiconductor's middle in r²SCAN (PAW, 480 eV). A barrier joins r²SCAN's Fermi level to the bulk's HSE06 band edges through the electrostatic potential in that middle. It and the interface energy are means of the cell's two interfaces. The interface energy is against the bulk semiconductor and the strained contact, whose strain energy is the learned potential's, at the chemical potentials given, which are in the middle of any range that is left free, and against the pure element for any added atoms. That with no reservoir has each cell at the potentials that favour it least, of those that the two crystals allow. A relaxation has settled once its forces are under 0.12 eV/Å and the next step promises under 0.03 eV, or once they are under 0.35 eV/Å and two steps have gained under 0.03 eV.", "check_against_measurements": {"summary": "This method failed its comparison with measurements on such contacts. Against published electron barriers of 28 contacts on ZnO and β-Ga₂O₃, it was 0.57 eV off (root mean square), and 0.28 eV too low on average. The difference between two contacts was 0.75 eV off, which is worse than the 0.25 eV of predicting none, as it makes barriers vary with the metal far more than measured ones do. Compounds and interface energies are unchecked. That comparison came before the search was made to favour stoichiometric faces, and a rerun of most of its cases was still worse than predicting none. The calculated gaps of ZnO and β-Ga₂O₃ are only 2.50 and 4.19 eV, against a measured 3.35 (as quoted in Allen's thesis, University of Canterbury, 2008) and 4.88 (as quoted by Mock et al., Physical Review B 96, 245205, 2017), so hole barriers are probably too low. So these values are this method's, and aren't known to be a real contact's.", "properties": {}}, "notes": ["every interface is clean and at 0 K; the search lets the outer 3 to 4 Å of each crystal mix, which for a reactive metal can take up most or all of the contact, as that may be only 11 Å thick", "the search is short and can miss the lowest arrangement, and the barriers have no image lowering or band bending", "the k-mesh is shifted to leave out the zone's centre, so states at a band's very edge aren't sampled; a negative barrier means that the Fermi level lies in the band, and its size is rough", "in choosing the cells, any more or less O than a stoichiometric face has was priced at whichever end of the semiconductor's range of chemical potentials favours it least"], "caution": "Some of these results are doubtful; see the notes after them.", "electron_barrier_eV": 0.63, "hole_barrier_eV": 3.56, "hse06_band_gap_eV": 4.19, "interface_energy_J_per_m2": 1.44, "interface_energy_with_no_reservoir_J_per_m2": 1.63, "values_are": "means over the cells", "cells_without_a_result": 0, "barrier_standard_error_eV": 0.34, "barrier_standard_error_is": "from the difference between a cell's two interfaces", "chemical_potentials_against_the_elements_eV": {"Ga": -2.61, "O": -1.74, "V": -0.49, "Pd": -0.16}, "cells": [{"contact_face": "(112)", "contact_strains_percent": [7.0, -3.6], "area_angstrom2": 52.9, "formula": "Ga53O80Pd36V13", "electron_barrier_eV": 0.61, "hole_barrier_eV": 3.57, "interface_energy_J_per_m2": 1.13, "rough_electron_barriers_at_the_semiconductors_upper_and_lower_faces_from_the_field_in_its_middle_eV": [-0.06, 1.29], "k_mesh": [6, 4, 1], "largest_force_eV_per_angstrom": 0.069, "relaxation_settled": true, "thickest_mixed_layer_angstrom": 2.1, "contact_atoms": 49, "contact_atoms_over_3.6_angstrom_from_the_semiconductors": 29, "structure_from_the_learned_potential": {"lattice_angstrom": [[0.0, 5.808, 0.0], [-9.115, 0.0, 0.0], [0.262, -2.006, 41.514]], "species": ["V", "V", "Pd", "Pd", "Pd", "Pd", "Pd", "Pd", "Pd", "Pd", "Pd", "Pd", "Pd", "V", "V", "Pd", "Ga", "O", "Ga", "O", "V", "Ga", "O", "O", "O", "O", "O", "O", "O", "O", "O", "Ga", "Ga", "Ga", "Ga", "Ga", "Ga", "O", "O", "O", "O", "O", "O", "Ga", "Ga", "Ga", "Ga", "Ga", "Ga", "O", "O", "O", "O", "O", "O", "O", "O", "O", "O", "O", "O", "Ga", "Ga", "Ga", "Ga", "Ga", "Ga", "O", "O", "O", "O", "O", "O", "Ga", "Ga", "Ga", "Ga", "Ga", "Ga", "O", "O", "O", "O", "O", "O", "O", "O", "O", "O", "O", "O", "Ga", "Ga", "Ga", "Ga", "Ga", "Ga", "O", "O", "O", "O", "O", "O", "Ga", "Ga", "Ga", "Ga", "Ga", "Ga", "O", "O", "O", "O", "O", "O", "O", "O", "O", "O", "O", "O", "Ga", "Ga", "Ga", "Ga", "Ga", "Ga", "O", "O", "O", "O", "O", "O", "Ga", "Ga", "Ga", "Ga", "O", "O", "Ga", "O", "Ga", "O", "O", "O", "O", "O", "V", "O", "Ga", "V", "Pd", "Pd", "Pd", "Pd", "Ga", "Pd", "Pd", "Pd", "Pd", "Pd", "Pd", "Pd", "V", "Pd", "V", "V", "V", "Pd", "Pd", "Pd", "Pd", "Pd", "Pd", "V", "V", "Pd", "Pd", "Pd", "Pd", "Pd", "Pd"], "cartesian_positions_angstrom": [[-4.91, 2.954, -17.804], [-0.36, 3.23, -17.687], [-4.951, 0.32, -17.853], [-2.691, 4.523, -17.762], [-2.526, 1.678, -17.8], [-7.258, 1.642, -17.697], [-0.388, 0.051, -17.691], [-7.112, 4.522, -17.747], [-4.284, 4.691, -15.663], [-4.159, 1.617, -15.618], [-8.867, 1.588, -15.51], [-6.471, 3.064, -15.568], [-1.899, 3.188, -15.54], [-6.427, 0.254, -15.448], [-1.873, 0.11, -15.282], [-8.68, 4.646, -15.365], [-4.565, 3.281, -13.752], [-1.962, 0.113, -13.527], [-7.432, 1.902, -13.428], [-6.407, 0.321, -13.507], [-1.574, 1.855, -13.328], [-7.539, 4.628, -13.127], [-3.015, 2.789, -12.843], [-9.092, 2.575, -12.785], [-6.178, 3.178, -12.712], [-7.871, 4.558, -11.256], [-1.535, 1.544, -11.07], [-4.507, 1.568, -10.931], [-4.532, 4.181, -10.922], [-1.551, 4.149, -10.891], [-7.53, 1.754, -10.992], [-0.038, 2.974, -10.824], [-3.034, 2.897, -10.779], [-5.91, 2.816, -10.767], [-1.536, -0.027, -10.051], [-7.631, 0.155, -10.031], [-4.551, -0.026, -10.008], [-6.114, 0.029, -9.025], [-0.019, 0.089, -9.003], [-3.029, 0.03, -8.982], [-9.084, 2.922, -8.915], [-6.081, 2.941, -8.883], [-3.026, 2.86, -8.857], [-1.495, 2.929, -7.847], [-7.592, 2.945, -7.824], [-4.547, 2.928, -7.828], [-6.082, 5.752, -7.044], [-0.006, 5.758, -7.04], [-3.031, 5.744, -7.044], [-4.562, 4.547, -6.99], [-1.506, 4.537, -6.982], [-7.602, 4.552, -6.972], [-7.594, 1.348, -6.89], [-4.57, 1.336, -6.887], [-1.504, 1.345, -6.88], [-3.038, 0.152, -5.064], [0.004, 0.156, -5.055], [-6.078, 0.154, -5.058], [-3.038, 2.77, -4.931], [0.0, 2.77, -4.931], [-6.076, 2.77, -4.931], [-1.519, 1.561, -4.864], [-7.596, 1.561, -4.864], [-4.557, 1.561, -4.864], [-3.038, 4.38, -4.054], [0.0, 4.38, -4.054], [-6.076, 4.38, -4.054], [-1.519, 4.423, -3.02], [-7.596, 4.423, -3.02], [-4.557, 4.423, -3.02], [-1.519, 1.426, -2.931], [-7.596, 1.426, -2.931], [-4.557, 1.426, -2.931], [0.0, 1.469, -1.897], [-6.076, 1.469, -1.897], [-3.038, 1.469, -1.897], [-1.519, 4.288, -1.087], [-7.596, 4.288, -1.087], [-4.557, 4.288, -1.087], [0.0, 3.079, -1.02], [-6.076, 3.079, -1.02], [-3.038, 3.079, -1.02], [0.0, 5.69, -0.913], [-6.076, 5.69, -0.913], [-3.038, 5.69, -0.913], [-1.519, 4.504, 0.913], [-7.596, 4.504, 0.913], [-4.557, 4.504, 0.913], [-1.519, 1.308, 1.02], [-7.596, 1.308, 1.02], [-4.557, 1.308, 1.02], [0.0, 0.099, 1.087], [-6.076, 0.099, 1.087], [-3.038, 0.099, 1.087], [-1.519, 2.918, 1.897], [-7.596, 2.918, 1.897], [-4.557, 2.918, 1.897], [0.0, 2.961, 2.931], [-6.076, 2.961, 2.931], [-3.038, 2.961, 2.931], [0.0, 5.772, 3.02], [-6.076, 5.772, 3.02], [-3.038, 5.772, 3.02], [-7.596, 0.006, 4.054], [-4.557, 0.006, 4.054], [-1.519, 0.006, 4.054], [0.0, 2.826, 4.864], [-6.076, 2.826, 4.864], [-3.038, 2.826, 4.864], [-7.596, 1.616, 4.931], [-4.557, 1.616, 4.931], [-1.519, 1.616, 4.931], [-7.606, 4.235, 5.07], [-4.566, 4.234, 5.072], [-1.503, 4.236, 5.072], [-3.026, 3.047, 6.882], [-6.106, 3.044, 6.911], [-9.104, 3.046, 6.918], [-3.02, 5.646, 6.987], [-6.105, 5.638, 7.009], [-9.105, 5.65, 7.082], [-4.554, 4.455, 7.029], [-1.514, 4.44, 7.043], [-7.601, 4.432, 7.045], [-3.011, 1.456, 7.823], [-6.135, 1.448, 7.837], [-0.027, 1.477, 7.901], [-4.574, 1.412, 8.807], [-1.54, 1.538, 8.951], [-7.622, 1.5, 8.98], [-4.529, 4.272, 8.965], [-1.504, 4.328, 9.017], [-7.562, 4.351, 9.1], [-0.006, 4.554, 10.016], [-3.031, 4.323, 10.034], [-5.999, 4.168, 10.017], [-4.48, 1.415, 10.663], [-6.022, 2.546, 10.908], [-3.056, 0.14, 10.905], [-7.756, 1.689, 10.892], [-0.052, 0.332, 10.963], [-1.647, 1.433, 10.923], [-3.106, 2.733, 10.993], [-5.652, 5.636, 11.196], [-0.08, 3.019, 11.224], [-7.375, 4.226, 12.814], [-7.352, 1.183, 12.746], [-6.374, 5.598, 12.867], [-1.823, 1.345, 12.969], [-0.179, 3.735, 13.07], [-2.138, 0.982, 14.54], [-2.187, 4.265, 14.589], [-4.624, 5.448, 14.859], [-6.76, 1.333, 14.937], [-4.314, 2.629, 14.877], [-6.675, 3.816, 15.042], [-8.944, 5.443, 15.058], [-0.067, 2.594, 15.264], [-2.395, 2.576, 16.903], [-2.665, 5.399, 17.083], [-6.995, 5.363, 17.057], [-4.809, 1.243, 17.151], [-7.261, 2.595, 17.297], [-4.775, 3.781, 17.15], [-0.254, 0.917, 17.328], [-0.29, 4.196, 17.287], [-3.303, 1.249, 19.226], [-7.859, 0.92, 19.4], [-7.858, 4.174, 19.372], [-3.32, 3.816, 19.223], [-5.689, 2.517, 19.45], [-0.944, 2.559, 19.325], [-5.476, 5.469, 19.299], [-1.192, 5.426, 19.483], [-1.643, 3.839, 21.641], [-6.207, 4.132, 21.577], [-6.204, 0.941, 21.606], [-1.638, 1.234, 21.584], [-3.795, 5.429, 21.415], [-8.605, 5.433, 21.648], [-4.008, 2.538, 21.551], [-8.391, 2.559, 21.51]]}, "structure_relaxed_in_r2scan": {"lattice_angstrom": [[0.0, 5.808, 0.0], [-9.115, 0.0, 0.0], [0.013, -1.989, 41.47]], "species": ["V", "V", "Pd", "Pd", "Pd", "Pd", "Pd", "Pd", "Pd", "Pd", "Pd", "Pd", "Pd", "V", "V", "Pd", "Ga", "O", "Ga", "O", "V", "Ga", "O", "O", "O", "O", "O", "O", "O", "O", "O", "Ga", "Ga", "Ga", "Ga", "Ga", "Ga", "O", "O", "O", "O", "O", "O", "Ga", "Ga", "Ga", "Ga", "Ga", "Ga", "O", "O", "O", "O", "O", "O", "O", "O", "O", "O", "O", "O", "Ga", "Ga", "Ga", "Ga", "Ga", "Ga", "O", "O", "O", "O", "O", "O", "Ga", "Ga", "Ga", "Ga", "Ga", "Ga", "O", "O", "O", "O", "O", "O", "O", "O", "O", "O", "O", "O", "Ga", "Ga", "Ga", "Ga", "Ga", "Ga", "O", "O", "O", "O", "O", "O", "Ga", "Ga", "Ga", "Ga", "Ga", "Ga", "O", "O", "O", "O", "O", "O", "O", "O", "O", "O", "O", "O", "Ga", "Ga", "Ga", "Ga", "Ga", "Ga", "O", "O", "O", "O", "O", "O", "Ga", "Ga", "Ga", "Ga", "O", "O", "Ga", "O", "Ga", "O", "O", "O", "O", "O", "V", "O", "Ga", "V", "Pd", "Pd", "Pd", "Pd", "Ga", "Pd", "Pd", "Pd", "Pd", "Pd", "Pd", "Pd", "V", "Pd", "V", "V", "V", "Pd", "Pd", "Pd", "Pd", "Pd", "Pd", "V", "V", "Pd", "Pd", "Pd", "Pd", "Pd", "Pd"], "cartesian_positions_angstrom": [[-4.678, 2.993, -17.831], [-0.148, 3.148, -17.791], [-4.706, 0.303, -17.93], [-2.484, 4.52, -17.827], [-2.278, 1.656, -17.823], [-7.027, 1.556, -17.765], [-0.166, -0.021, -17.797], [-6.879, 4.499, -17.827], [-4.128, 4.664, -15.743], [-3.976, 1.608, -15.68], [-8.764, 1.583, -15.7], [-6.277, 3.036, -15.687], [-1.738, 3.29, -15.584], [-6.302, 0.217, -15.487], [-1.717, 0.088, -15.373], [-8.488, 4.6, -15.437], [-4.555, 3.245, -13.816], [-1.878, 0.228, -13.628], [-7.424, 2.022, -13.675], [-6.429, 0.388, -13.571], [-1.57, 1.99, -13.485], [-7.542, 4.694, -13.115], [-3.04, 2.798, -12.824], [-9.082, 2.444, -12.811], [-6.183, 3.182, -12.736], [-7.853, 4.573, -11.242], [-1.529, 1.571, -10.956], [-4.525, 1.565, -10.895], [-4.539, 4.166, -10.882], [-1.536, 4.148, -10.877], [-7.559, 1.797, -10.855], [-0.052, 2.924, -10.816], [-3.029, 2.878, -10.792], [-5.932, 2.819, -10.787], [-1.533, -0.031, -10.034], [-7.636, 0.157, -10.009], [-4.555, -0.034, -9.996], [-6.114, 0.018, -8.992], [-0.019, 0.069, -8.963], [-3.034, 0.011, -8.955], [-9.093, 2.947, -8.873], [-6.07, 2.95, -8.862], [-3.026, 2.869, -8.84], [-1.502, 2.935, -7.839], [-7.586, 2.946, -7.831], [-4.546, 2.935, -7.83], [-6.082, 5.746, -7.042], [-0.006, 5.748, -7.034], [-3.034, 5.741, -7.039], [-4.563, 4.542, -6.942], [-1.513, 4.532, -6.929], [-7.6, 4.544, -6.929], [-7.593, 1.346, -6.866], [-4.57, 1.336, -6.863], [-1.51, 1.342, -6.855], [-3.038, 0.164, -5.029], [0.004, 0.166, -5.023], [-6.077, 0.164, -5.026], [-3.038, 2.77, -4.931], [0.0, 2.77, -4.931], [-6.076, 2.77, -4.931], [-1.519, 1.561, -4.864], [-7.596, 1.561, -4.864], [-4.557, 1.561, -4.864], [-3.038, 4.38, -4.054], [0.0, 4.38, -4.054], [-6.076, 4.38, -4.054], [-1.519, 4.423, -3.02], [-7.596, 4.423, -3.02], [-4.557, 4.423, -3.02], [-1.519, 1.426, -2.931], [-7.596, 1.426, -2.931], [-4.557, 1.426, -2.931], [0.0, 1.469, -1.897], [-6.076, 1.469, -1.897], [-3.038, 1.469, -1.897], [-1.519, 4.288, -1.087], [-7.596, 4.288, -1.087], [-4.557, 4.288, -1.087], [0.0, 3.079, -1.02], [-6.076, 3.079, -1.02], [-3.038, 3.079, -1.02], [0.0, 5.69, -0.913], [-6.076, 5.69, -0.913], [-3.038, 5.69, -0.913], [-1.519, 4.504, 0.913], [-7.596, 4.504, 0.913], [-4.557, 4.504, 0.913], [-1.519, 1.308, 1.02], [-7.596, 1.308, 1.02], [-4.557, 1.308, 1.02], [0.0, 0.099, 1.087], [-6.076, 0.099, 1.087], [-3.038, 0.099, 1.087], [-1.519, 2.918, 1.897], [-7.596, 2.918, 1.897], [-4.557, 2.918, 1.897], [0.0, 2.961, 2.931], [-6.076, 2.961, 2.931], [-3.038, 2.961, 2.931], [0.0, 5.772, 3.02], [-6.076, 5.772, 3.02], [-3.038, 5.772, 3.02], [-7.596, 0.006, 4.054], [-4.557, 0.006, 4.054], [-1.519, 0.006, 4.054], [0.0, 2.826, 4.864], [-6.076, 2.826, 4.864], [-3.038, 2.826, 4.864], [-7.596, 1.616, 4.931], [-4.557, 1.616, 4.931], [-1.519, 1.616, 4.931], [-7.605, 4.229, 5.044], [-4.564, 4.228, 5.047], [-1.503, 4.229, 5.045], [-3.022, 3.046, 6.855], [-6.106, 3.044, 6.877], [-9.102, 3.045, 6.891], [-3.015, 5.653, 6.943], [-6.102, 5.646, 6.968], [-9.103, 5.661, 7.028], [-4.548, 4.463, 7.018], [-1.508, 4.443, 7.039], [-7.6, 4.437, 7.044], [-3.006, 1.452, 7.824], [-6.141, 1.449, 7.832], [-0.029, 1.471, 7.907], [-4.576, 1.407, 8.774], [-1.539, 1.536, 8.931], [-7.62, 1.509, 8.959], [-4.521, 4.268, 8.92], [-1.491, 4.335, 8.984], [-7.563, 4.37, 9.054], [-0.001, 4.546, 10.014], [-3.024, 4.306, 10.01], [-5.994, 4.185, 9.983], [-4.492, 1.397, 10.644], [-6.018, 2.563, 10.846], [-3.056, 0.128, 10.834], [-7.75, 1.698, 10.911], [-0.05, 0.343, 10.916], [-1.659, 1.411, 10.979], [-3.108, 2.712, 10.925], [-5.672, 5.659, 11.117], [-0.054, 3.043, 11.216], [-7.305, 4.2, 12.907], [-7.314, 1.184, 12.7], [-6.319, 5.593, 12.85], [-1.892, 1.343, 12.937], [-0.178, 3.783, 13.104], [-2.234, 0.923, 14.514], [-2.237, 4.202, 14.569], [-4.605, 5.48, 14.796], [-6.817, 1.276, 14.876], [-4.397, 2.641, 14.855], [-6.708, 3.796, 14.995], [-9.07, 5.482, 14.978], [-0.144, 2.528, 15.2], [-2.484, 2.476, 16.849], [-2.779, 5.384, 17.023], [-7.098, 5.354, 16.968], [-4.91, 1.232, 17.103], [-7.359, 2.562, 17.209], [-4.877, 3.812, 17.123], [-0.338, 0.854, 17.287], [-0.438, 4.131, 17.189], [-3.373, 1.182, 19.157], [-7.932, 0.972, 19.342], [-7.936, 4.209, 19.248], [-3.382, 3.746, 19.121], [-5.771, 2.503, 19.372], [-0.982, 2.555, 19.228], [-5.52, 5.418, 19.208], [-1.283, 5.394, 19.423], [-1.666, 3.867, 21.597], [-6.212, 4.078, 21.503], [-6.235, 0.877, 21.519], [-1.655, 1.255, 21.5], [-3.804, 5.423, 21.316], [-8.634, 5.426, 21.542], [-4.052, 2.501, 21.451], [-8.397, 2.551, 21.385]]}}, {"contact_face": "(001)", "contact_strains_percent": [0.1, -4.3], "area_angstrom2": 70.6, "formula": "Ga64O96Pd55V15", "electron_barrier_eV": 0.65, "hole_barrier_eV": 3.54, "interface_energy_J_per_m2": 1.74, "k_mesh": [4, 4, 1], "largest_force_eV_per_angstrom": 0.033, "relaxation_settled": true, "thickest_mixed_layer_angstrom": 0.0, "contact_atoms": 70, "contact_atoms_over_3.6_angstrom_from_the_semiconductors": 50, "structure_from_the_learned_potential": {"lattice_angstrom": [[6.077, 5.808, 0.0], [-6.077, 5.808, 0.0], [1.975, -2.777, 38.549]], "species": ["Pd", "Pd", "Pd", "Pd", "Pd", "V", "V", "V", "V", "V", "Pd", "Pd", "Pd", "Pd", "Pd", "Pd", "Pd", "Pd", "Pd", "Pd", "O", "O", "O", "O", "O", "O", "O", "O", "Ga", "Ga", "Ga", "Ga", "Ga", "Ga", "Ga", "Ga", "O", "O", "O", "O", "O", "O", "O", "O", "Ga", "Ga", "Ga", "Ga", "Ga", "Ga", "Ga", "Ga", "O", "O", "O", "O", "O", "O", "O", "O", "O", "O", "O", "O", "O", "O", "O", "O", "Ga", "Ga", "Ga", "Ga", "Ga", "Ga", "Ga", "Ga", "O", "O", "O", "O", "O", "O", "O", "O", "Ga", "Ga", "Ga", "Ga", "Ga", "Ga", "Ga", "Ga", "O", "O", "O", "O", "O", "O", "O", "O", "O", "O", "O", "O", "O", "O", "O", "O", "Ga", "Ga", "Ga", "Ga", "Ga", "Ga", "Ga", "Ga", "O", "O", "O", "O", "O", "O", "O", "O", "Ga", "Ga", "Ga", "Ga", "Ga", "Ga", "Ga", "Ga", "O", "O", "O", "O", "O", "O", "O", "O", "O", "O", "O", "O", "O", "O", "O", "O", "Ga", "Ga", "Ga", "Ga", "Ga", "Ga", "Ga", "Ga", "O", "O", "O", "O", "O", "O", "O", "O", "Ga", "Ga", "Ga", "Ga", "Ga", "Ga", "Ga", "Ga", "O", "O", "O", "O", "O", "O", "O", "O", "Pd", "Pd", "Pd", "Pd", "Pd", "Pd", "Pd", "Pd", "Pd", "Pd", "V", "V", "V", "V", "V", "Pd", "Pd", "Pd", "Pd", "Pd", "Pd", "Pd", "Pd", "Pd", "Pd", "Pd", "Pd", "Pd", "Pd", "Pd", "Pd", "Pd", "Pd", "Pd", "Pd", "V", "V", "V", "V", "V", "Pd", "Pd", "Pd", "Pd", "Pd", "Pd", "Pd", "Pd", "Pd", "Pd"], "cartesian_positions_angstrom": [[-2.326, 4.823, -15.302], [2.471, 7.034, -15.307], [1.214, 3.592, -15.298], [-1.076, 8.238, -15.293], [0.059, 0.117, -15.288], [-3.585, 7.044, -15.304], [3.732, 4.808, -15.298], [0.068, 5.92, -15.281], [-1.101, 2.43, -15.285], [1.233, 9.417, -15.285], [3.106, 3.012, -13.52], [-2.978, 3.023, -13.49], [-4.177, 5.325, -13.412], [4.308, 6.527, -13.391], [1.876, 5.31, -13.386], [-1.739, 6.527, -13.351], [-0.578, 4.163, -13.368], [0.712, 7.672, -13.363], [-0.556, 10.002, -13.346], [0.691, 1.842, -13.349], [-1.515, 1.632, -11.02], [-1.531, 7.423, -11.031], [1.513, 1.649, -11.002], [1.498, 7.452, -11.005], [1.519, 10.035, -10.992], [-1.513, 10.023, -10.977], [1.528, 4.241, -10.985], [-1.493, 4.214, -10.973], [-3.039, 2.931, -10.809], [3.033, 2.936, -10.797], [-0.01, 8.735, -10.789], [0.007, 2.938, -10.777], [-4.557, 5.838, -10.045], [4.561, 5.84, -10.039], [1.521, 5.846, -10.028], [-1.518, 5.834, -10.03], [0.003, 0.055, -9.018], [-3.04, 5.861, -9.017], [3.044, 5.869, -9.014], [0.0, 5.867, -9.009], [-3.038, 2.904, -8.903], [3.04, 2.903, -8.894], [-0.004, 8.709, -8.889], [0.002, 2.902, -8.88], [-1.524, 2.931, -7.837], [1.521, 8.739, -7.842], [1.524, 2.931, -7.832], [-1.521, 8.74, -7.833], [0.001, 11.56, -7.043], [-3.039, 5.752, -7.042], [3.039, 5.755, -7.041], [-0.0, 5.752, -7.039], [-1.521, 4.548, -6.998], [-4.556, 4.547, -7.0], [1.522, 4.55, -6.996], [4.558, 4.55, -6.996], [4.557, 7.148, -6.893], [1.521, 7.149, -6.894], [-1.52, 7.148, -6.891], [-4.555, 7.146, -6.892], [-3.038, 5.961, -5.062], [0.001, 0.154, -5.063], [0.001, 5.962, -5.062], [3.039, 5.962, -5.061], [-3.038, 8.578, -4.931], [0.0, 2.77, -4.931], [0.0, 8.578, -4.931], [3.038, 8.578, -4.931], [-1.519, 7.369, -4.864], [1.519, 1.561, -4.864], [1.519, 7.369, -4.864], [-1.519, 1.561, -4.864], [-3.038, 4.38, -4.054], [0.0, 10.188, -4.054], [0.0, 4.38, -4.054], [3.038, 4.38, -4.054], [-1.519, 4.423, -3.02], [-4.557, 4.423, -3.02], [1.519, 4.423, -3.02], [4.557, 4.423, -3.02], [-1.519, 7.234, -2.931], [-4.557, 7.234, -2.931], [1.519, 7.234, -2.931], [4.557, 7.234, -2.931], [0.0, 7.276, -1.897], [-3.038, 7.276, -1.897], [3.038, 7.276, -1.897], [0.0, 1.469, -1.897], [-1.519, 4.288, -1.087], [1.519, 10.096, -1.087], [1.519, 4.288, -1.087], [-1.519, 10.096, -1.087], [0.0, 3.079, -1.02], [-3.038, 3.079, -1.02], [3.038, 3.079, -1.02], [0.0, 8.886, -1.02], [0.0, 5.69, -0.913], [-3.038, 5.69, -0.913], [3.038, 5.69, -0.913], [0.0, 11.498, -0.913], [-1.519, 4.504, 0.913], [-4.557, 4.504, 0.913], [1.519, 4.504, 0.913], [4.557, 4.504, 0.913], [-1.519, 7.116, 1.02], [-4.557, 7.116, 1.02], [1.519, 7.116, 1.02], [4.557, 7.116, 1.02], [0.0, 5.907, 1.087], [-3.038, 5.907, 1.087], [3.038, 5.907, 1.087], [0.0, 0.099, 1.087], [-1.519, 2.918, 1.897], [1.519, 8.726, 1.897], [1.519, 2.918, 1.897], [-1.519, 8.726, 1.897], [0.0, 2.961, 2.931], [-3.038, 2.961, 2.931], [3.038, 2.961, 2.931], [0.0, 8.769, 2.931], [0.0, 5.772, 3.02], [-3.038, 5.772, 3.02], [3.038, 5.772, 3.02], [0.0, 11.58, 3.02], [1.519, 5.814, 4.054], [-1.519, 5.814, 4.054], [4.557, 5.814, 4.054], [-4.557, 5.814, 4.054], [0.0, 2.826, 4.864], [3.038, 8.634, 4.864], [-3.038, 8.634, 4.864], [0.0, 8.634, 4.864], [1.519, 1.616, 4.931], [-1.519, 1.616, 4.931], [-1.519, 7.424, 4.931], [1.519, 7.424, 4.931], [1.519, 4.234, 5.062], [-1.519, 4.233, 5.063], [-1.519, 10.041, 5.064], [1.519, 10.04, 5.061], [0.002, 3.045, 6.892], [3.037, 3.047, 6.892], [0.001, 8.852, 6.894], [-3.04, 3.043, 6.894], [0.0, 11.45, 6.998], [0.002, 5.643, 6.999], [3.038, 5.645, 7.0], [-3.042, 5.642, 6.997], [-1.52, 4.442, 7.04], [1.52, 4.441, 7.042], [-4.56, 4.438, 7.041], [4.556, 4.441, 7.043], [-3.042, 7.262, 7.83], [0.003, 1.454, 7.833], [0.006, 7.262, 7.837], [3.037, 7.262, 7.841], [-1.521, 7.289, 8.878], [-1.515, 1.481, 8.886], [-4.557, 7.288, 8.893], [1.519, 7.288, 8.902], [-1.519, 4.323, 9.01], [1.524, 4.329, 9.019], [1.515, 10.129, 9.016], [-1.52, 10.134, 9.019], [0.001, 4.36, 10.033], [-3.039, 4.347, 10.033], [3.04, 4.355, 10.048], [-0.002, 10.161, 10.043], [-1.526, 7.256, 10.773], [4.567, 7.268, 10.785], [-4.554, 7.259, 10.795], [1.519, 7.261, 10.808], [-0.026, 5.98, 10.974], [-3.047, 5.951, 10.992], [-0.006, 0.171, 10.978], [3.039, 5.965, 10.998], [3.06, 8.546, 11.006], [-3.03, 8.541, 11.004], [0.012, 2.767, 11.027], [-0.004, 8.558, 11.019], [-2.228, 8.392, 13.354], [5.097, 6.039, 13.354], [-2.246, 2.56, 13.37], [-0.955, 6.07, 13.379], [0.208, 3.704, 13.358], [0.235, 9.514, 13.399], [-3.406, 4.923, 13.386], [2.644, 4.911, 13.417], [1.444, 7.211, 13.499], [-4.64, 7.215, 13.528], [3.308, 6.626, 15.29], [-0.434, 7.803, 15.291], [-1.604, 4.31, 15.288], [-5.266, 5.426, 15.304], [2.052, 3.188, 15.308], [-1.596, 10.115, 15.293], [-0.457, 1.994, 15.299], [-2.751, 6.64, 15.304], [0.791, 5.409, 15.307], [2.072, 9.009, 15.312], [-0.987, 6.047, 17.294], [-2.218, 2.574, 17.301], [2.65, 4.888, 17.288], [-4.642, 7.213, 17.247], [0.224, 9.537, 17.296], [1.436, 7.211, 17.285], [0.212, 3.716, 17.331], [5.079, 6.051, 17.322], [-2.205, 8.376, 17.328], [-3.419, 4.903, 17.329], [-0.381, 7.781, 19.278], [-1.599, 4.32, 19.287], [3.26, 6.632, 19.276], [2.041, 3.138, 19.266], [-5.254, 5.483, 19.274], [-1.601, 10.118, 19.285], [-2.818, 6.631, 19.278], [2.041, 8.951, 19.271], [0.83, 5.474, 19.273], [-0.39, 1.98, 19.283], [-2.215, 8.36, 21.225], [-3.43, 4.886, 21.226], [1.44, 7.212, 21.23], [0.23, 3.739, 21.222], [5.082, 6.052, 21.268], [0.217, 9.534, 21.258], [-0.993, 6.05, 21.309], [-2.208, 2.567, 21.265], [2.659, 4.882, 21.254], [-4.648, 7.216, 21.259]]}, "structure_relaxed_in_r2scan": {"lattice_angstrom": [[6.077, 5.808, 0.0], [-6.077, 5.808, 0.0], [1.99, -2.766, 38.521]], "species": ["Pd", "Pd", "Pd", "Pd", "Pd", "V", "V", "V", "V", "V", "Pd", "Pd", "Pd", "Pd", "Pd", "Pd", "Pd", "Pd", "Pd", "Pd", "O", "O", "O", "O", "O", "O", "O", "O", "Ga", "Ga", "Ga", "Ga", "Ga", "Ga", "Ga", "Ga", "O", "O", "O", "O", "O", "O", "O", "O", "Ga", "Ga", "Ga", "Ga", "Ga", "Ga", "Ga", "Ga", "O", "O", "O", "O", "O", "O", "O", "O", "O", "O", "O", "O", "O", "O", "O", "O", "Ga", "Ga", "Ga", "Ga", "Ga", "Ga", "Ga", "Ga", "O", "O", "O", "O", "O", "O", "O", "O", "Ga", "Ga", "Ga", "Ga", "Ga", "Ga", "Ga", "Ga", "O", "O", "O", "O", "O", "O", "O", "O", "O", "O", "O", "O", "O", "O", "O", "O", "Ga", "Ga", "Ga", "Ga", "Ga", "Ga", "Ga", "Ga", "O", "O", "O", "O", "O", "O", "O", "O", "Ga", "Ga", "Ga", "Ga", "Ga", "Ga", "Ga", "Ga", "O", "O", "O", "O", "O", "O", "O", "O", "O", "O", "O", "O", "O", "O", "O", "O", "Ga", "Ga", "Ga", "Ga", "Ga", "Ga", "Ga", "Ga", "O", "O", "O", "O", "O", "O", "O", "O", "Ga", "Ga", "Ga", "Ga", "Ga", "Ga", "Ga", "Ga", "O", "O", "O", "O", "O", "O", "O", "O", "Pd", "Pd", "Pd", "Pd", "Pd", "Pd", "Pd", "Pd", "Pd", "Pd", "V", "V", "V", "V", "V", "Pd", "Pd", "Pd", "Pd", "Pd", "Pd", "Pd", "Pd", "Pd", "Pd", "Pd", "Pd", "Pd", "Pd", "Pd", "Pd", "Pd", "Pd", "Pd", "Pd", "V", "V", "V", "V", "V", "Pd", "Pd", "Pd", "Pd", "Pd", "Pd", "Pd", "Pd", "Pd", "Pd"], "cartesian_positions_angstrom": [[-2.334, 4.816, -15.287], [2.458, 7.022, -15.287], [1.206, 3.581, -15.268], [-1.088, 8.233, -15.269], [0.052, 0.108, -15.29], [-3.597, 7.034, -15.316], [3.722, 4.801, -15.304], [0.06, 5.912, -15.296], [-1.12, 2.422, -15.272], [1.232, 9.404, -15.274], [3.095, 3.0, -13.51], [-2.984, 3.018, -13.476], [-4.179, 5.34, -13.416], [4.292, 6.499, -13.395], [1.857, 5.293, -13.353], [-1.734, 6.527, -13.333], [-0.597, 4.162, -13.354], [0.715, 7.662, -13.346], [-0.54, 9.99, -13.336], [0.652, 1.834, -13.328], [-1.519, 1.634, -10.977], [-1.546, 7.429, -10.968], [1.523, 1.654, -10.948], [1.502, 7.462, -10.94], [1.527, 10.04, -10.949], [-1.522, 10.025, -10.927], [1.545, 4.245, -10.928], [-1.495, 4.21, -10.913], [-3.037, 2.932, -10.812], [3.037, 2.937, -10.782], [-0.011, 8.738, -10.823], [0.012, 2.943, -10.808], [-4.557, 5.841, -10.025], [4.559, 5.845, -10.024], [1.522, 5.853, -10.005], [-1.522, 5.835, -10.01], [0.001, 0.054, -8.985], [-3.043, 5.857, -8.978], [3.046, 5.872, -8.976], [-0.001, 5.866, -8.974], [-3.037, 2.908, -8.88], [3.04, 2.907, -8.86], [-0.005, 8.718, -8.883], [0.006, 2.904, -8.873], [-1.518, 2.933, -7.847], [1.517, 8.741, -7.852], [1.518, 2.934, -7.833], [-1.513, 8.743, -7.836], [0.002, 11.556, -7.041], [-3.04, 5.744, -7.038], [3.041, 5.751, -7.038], [-0.001, 5.748, -7.036], [-1.52, 4.54, -6.963], [-4.559, 4.538, -6.965], [1.52, 4.545, -6.96], [4.56, 4.544, -6.959], [4.56, 7.152, -6.869], [1.519, 7.152, -6.87], [-1.519, 7.15, -6.866], [-4.557, 7.148, -6.866], [-3.038, 5.968, -5.037], [0.0, 0.16, -5.037], [0.001, 5.968, -5.037], [3.038, 5.969, -5.037], [-3.038, 8.578, -4.931], [0.0, 2.77, -4.931], [0.0, 8.578, -4.931], [3.038, 8.578, -4.931], [-1.519, 7.369, -4.864], [1.519, 1.561, -4.864], [1.519, 7.369, -4.864], [-1.519, 1.561, -4.864], [-3.038, 4.38, -4.054], [0.0, 10.188, -4.054], [0.0, 4.38, -4.054], [3.038, 4.38, -4.054], [-1.519, 4.423, -3.02], [-4.557, 4.423, -3.02], [1.519, 4.423, -3.02], [4.557, 4.423, -3.02], [-1.519, 7.234, -2.931], [-4.557, 7.234, -2.931], [1.519, 7.234, -2.931], [4.557, 7.234, -2.931], [0.0, 7.276, -1.897], [-3.038, 7.276, -1.897], [3.038, 7.276, -1.897], [0.0, 1.469, -1.897], [-1.519, 4.288, -1.087], [1.519, 10.096, -1.087], [1.519, 4.288, -1.087], [-1.519, 10.096, -1.087], [0.0, 3.079, -1.02], [-3.038, 3.079, -1.02], [3.038, 3.079, -1.02], [0.0, 8.886, -1.02], [0.0, 5.69, -0.913], [-3.038, 5.69, -0.913], [3.038, 5.69, -0.913], [0.0, 11.498, -0.913], [-1.519, 4.504, 0.913], [-4.557, 4.504, 0.913], [1.519, 4.504, 0.913], [4.557, 4.504, 0.913], [-1.519, 7.116, 1.02], [-4.557, 7.116, 1.02], [1.519, 7.116, 1.02], [4.557, 7.116, 1.02], [0.0, 5.907, 1.087], [-3.038, 5.907, 1.087], [3.038, 5.907, 1.087], [0.0, 0.099, 1.087], [-1.519, 2.918, 1.897], [1.519, 8.726, 1.897], [1.519, 2.918, 1.897], [-1.519, 8.726, 1.897], [0.0, 2.961, 2.931], [-3.038, 2.961, 2.931], [3.038, 2.961, 2.931], [0.0, 8.769, 2.931], [0.0, 5.772, 3.02], [-3.038, 5.772, 3.02], [3.038, 5.772, 3.02], [0.0, 11.58, 3.02], [1.519, 5.814, 4.054], [-1.519, 5.814, 4.054], [4.557, 5.814, 4.054], [-4.557, 5.814, 4.054], [0.0, 2.826, 4.864], [3.038, 8.634, 4.864], [-3.038, 8.634, 4.864], [0.0, 8.634, 4.864], [1.519, 1.616, 4.931], [-1.519, 1.616, 4.931], [-1.519, 7.424, 4.931], [1.519, 7.424, 4.931], [1.518, 4.227, 5.038], [-1.52, 4.226, 5.037], [-1.52, 10.034, 5.037], [1.519, 10.033, 5.037], [-0.001, 3.045, 6.867], [3.038, 3.046, 6.867], [-0.003, 8.849, 6.87], [-3.039, 3.042, 6.871], [-0.003, 11.459, 6.96], [-0.0, 5.653, 6.965], [3.04, 5.656, 6.966], [-3.041, 5.648, 6.96], [-1.52, 4.445, 7.037], [1.52, 4.45, 7.039], [-4.562, 4.443, 7.038], [4.556, 4.446, 7.042], [-3.039, 7.259, 7.833], [-0.007, 1.452, 7.838], [-0.002, 7.26, 7.848], [3.04, 7.262, 7.853], [-1.526, 7.29, 8.873], [-1.516, 1.477, 8.885], [-4.56, 7.288, 8.862], [1.517, 7.287, 8.881], [-1.52, 4.328, 8.976], [1.524, 4.337, 8.979], [1.51, 10.13, 8.978], [-1.521, 10.139, 8.986], [0.002, 4.358, 10.011], [-3.043, 4.341, 10.008], [3.038, 4.352, 10.027], [-0.003, 10.157, 10.026], [-1.532, 7.252, 10.807], [4.567, 7.264, 10.825], [-4.558, 7.258, 10.784], [1.516, 7.261, 10.813], [-0.026, 5.984, 10.913], [-3.065, 5.949, 10.931], [0.002, 0.169, 10.929], [3.028, 5.962, 10.951], [3.054, 8.539, 10.943], [-3.042, 8.539, 10.95], [0.025, 2.765, 10.969], [-0.002, 8.56, 10.978], [-2.191, 8.388, 13.333], [5.078, 6.041, 13.341], [-2.25, 2.563, 13.351], [-0.937, 6.063, 13.36], [0.2, 3.696, 13.34], [0.248, 9.534, 13.403], [-3.391, 4.93, 13.355], [2.642, 4.885, 13.418], [1.45, 7.208, 13.48], [-4.634, 7.22, 13.514], [3.307, 6.629, 15.279], [-0.418, 7.802, 15.278], [-1.596, 4.31, 15.301], [-5.257, 5.423, 15.31], [2.062, 3.189, 15.32], [-1.59, 10.115, 15.295], [-0.449, 1.989, 15.274], [-2.744, 6.641, 15.273], [0.798, 5.409, 15.291], [2.083, 9.012, 15.293], [-0.978, 6.049, 17.272], [-2.216, 2.571, 17.281], [2.654, 4.89, 17.271], [-4.635, 7.212, 17.224], [0.231, 9.536, 17.278], [1.442, 7.212, 17.285], [0.219, 3.711, 17.321], [5.088, 6.054, 17.318], [-2.202, 8.374, 17.321], [-3.413, 4.907, 17.319], [-0.381, 7.779, 19.264], [-1.591, 4.322, 19.269], [3.265, 6.632, 19.263], [2.044, 3.136, 19.258], [-5.243, 5.486, 19.262], [-1.591, 10.118, 19.275], [-2.812, 6.632, 19.264], [2.044, 8.954, 19.253], [0.841, 5.474, 19.255], [-0.388, 1.983, 19.272], [-2.21, 8.358, 21.209], [-3.422, 4.89, 21.205], [1.442, 7.211, 21.208], [0.234, 3.746, 21.205], [5.088, 6.053, 21.241], [0.221, 9.537, 21.248], [-0.989, 6.053, 21.303], [-2.202, 2.567, 21.255], [2.669, 4.886, 21.246], [-4.645, 7.216, 21.254]]}}], "notes_on_the_results": {"notes": ["in cell 1 one or more of the contact's atoms have at least four O neighbours, as in their oxide, which the mixed layer's thickness can miss; the barrier is that of this reacted interface", "at electron barriers under 0.31 eV the Fermi level is inside r²SCAN's own conduction band, whose electrons may hold the barrier up", "in 1 of its 2 cells the two crystals have mixed, so the interface isn't abrupt: the barrier there is that of the mixed layer found, and not of the contact's own crystal and face, and the interface energy includes the heat of that reaction, as far as this thin cell and short search let it go", "the search could add or remove atoms at the chemical potentials given, as if from a reservoir, and the interface energy includes what that gained; had the two crystals been their only source, with pure elements left over, the same cells would give 1.63 J/m², or less if those elements reacted in turn", "the valence edge is the highest level on the k-mesh, without spin–orbit coupling, so the gap and the hole barrier may be a little over this method's converged values"]}, "run_times": ["structure search with the learned potential PET-MAD, 2 runs (182 to 230 atoms): 761 to 1,401 s each on 16 vCPUs (AMD EPYC).", "r²SCAN relaxation, 2 runs (182 to 230 atoms): 634 to 679 s each on 16 vCPUs (AMD EPYC).", "r²SCAN single point (182 atoms): 949 s on 16 vCPUs (AMD EPYC).", "r²SCAN single point (230 atoms): 249 s on 60 vCPUs (AMD EPYC)."]}